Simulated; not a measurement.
{"formula": "Zr4ZnIn", "space_group": "C2/m", "property": "optical response and colour of a metal", "method": {"name": "r²SCAN", "program": "dft", "known_error": "In our tests on 21 metals, its reflectance near 633 nm missed the measured one by 4 percentage points in the median, but by 19 to 28 in copper, TiN and AuAl₂, and in an earlier test by 38 in VN."}, "notes": ["The spectrum is that of independent particles, without local fields or spin–orbit coupling. The free electrons' damping isn't calculated, but taken as 0.1 eV. The transitions between bands are smeared by 0.1 eV, and their lifetimes, which would smooth peaks and dips, are left out.", "A reflectance is a flat surface's at normal incidence, and the colour is that of its mirror reflection in daylight. They and ε are means over polarisations. The film is free-standing and has that mean ε, and the sunlight is AM1.5G. The sphere is far smaller than the wavelength, and a value for a range is a mean over photon energy. The dip is the lowest clear local minimum from 390 to 750 nm, and its place is only rough.", "The lowest plasmon is taken as the first energy at which ε₁ rises through zero with an ε₂ under 2, or under 5 if that zero is sharp. The strongest peak of energy loss can lie far higher. Over 8 eV ε₁ often grazes zero, so the plasmon can be many eV wide, and another zero could have counted. Its energy hasn't been tested against measurement."], "caution": "The crystal's structure or ground state is in some doubt; see the notes after the results.", "values": {"unscreened_plasma_energy_of_free_electrons_eV": 3.35, "least_unscreened_plasma_energy_over_polarisations_eV": 2.5, "polarisation_of_plasmon_and_onset": "in the direction in which the crystal conducts best", "lowest_plasmon_eV": 15.34, "interband_onset_eV": null, "reflectance_percent": {"450 nm": 55, "550 nm": 49, "633 nm": 52, "650 nm": 52}, "permittivity_at_633_nm": {"ε1": 0.83, "ε2": 20}, "dip_in_reflectance": {"wavelength_nm": 560, "reflectance_percent": 49}, "interband_ε2": {"0.5 eV": 67, "0.75 eV": 53, "1 eV": 36, "1.25 eV": 32, "1.5 eV": 25, "2 eV": 19, "3 eV": 19, "5 eV": 7.6}, "colour_CIELAB": {"L*": 76, "a*": 3, "b*": -4, "C*": 5}, "sunlight_absorbed_by_an_opaque_piece_percent": 42, "daylight_through_a_10_nm_film_percent": 24, "width_of_hyperbolic_range_eV": 0.0, "absorption_of_a_small_sphere_in_water_um2_per_um3": {"400 to 700 nm": 13, "700 to 1350 nm": 5.5}, "mean_interband_ε2_from_800_to_2500_nm": 41}, "structure": {"cell": {"a": 10.616, "b": 3.848, "c": 6.614, "beta": 108.06}, "sites": [["Zr", "4i", 0.3368, 0, 0.6793], ["Zr", "4i", 0.3428, 0, 0.1591], ["Zn", "2a", 0, 0, 0], ["In", "2c", 0, 0, 0.5]], "relaxed_in": "r²SCAN", "starting_structure": "a calculated one from the Alexandria database"}, "ground_state": {"method": "r²SCAN", "program": "dft", "energy_above_hull_meV_per_atom": 86, "magnetic_order": "none"}, "notes_on_the_results": {"notes": ["The free electrons' plasma energy is 3.35 eV (4.0 along b, 3.4 at 7° from c and 2.5 nearly perpendicular to the bc plane). The plasmon is given for light polarised in the direction in which the crystal conducts best. That polarisation's ε₁ first rises through zero at 1.88 eV, but with an ε₂ of 14 that is too damped to count as a plasmon. The lowest zero that is sharp, or has little loss, is the plasmon at 15.34 eV.", "For light polarised in the direction in which the crystal conducts best, the ε₂ of the transitions between bands is already over 1 at 0.3 eV, the lowest energy that is looked at, so no onset is given. A clear window, in which it stays under 1 just above the plasmon, is looked for only where the plasmon lies under 5 eV.", "At 633 nm, by axis, ε is −0.96 + 25i at 3° from c, 1.1 + 14i along b and 2.3 + 21i nearly perpendicular to the bc plane. Depending on the polarisation, the reflectance runs from 46 to 58%, a contrast of 12 points.", "The absorption of a small sphere of it in water has no strong, clear peak between 0.5 and 5 eV, but rises to 66 μm² per μm³ by 5 eV. The sphere's plasmon needs ε₁ near −3.5 and a small ε₂.", "From 0.3 eV, the lowest energy that is looked at, to 1.39 eV, ε₁ is negative for one polarisation and positive for another, and that is the widest of several such stretches. But to count as hyperbolic it has to be larger in size than ε₂ in both, and no such range is 0.05 eV wide. Within that stretch it comes nearest at 0.72 eV, where ε is −39 + 61i along b and 11 + 50i at 5° from c.", "The remaining notes are on the crystal's structure and ground state.", "Started from a learned potential's guess instead, DFT relaxes the crystal into another form, with space group C2/m and 21.74 Å³ per atom, which is 20 meV per atom lower, and which the energy above the hull doesn't count."]}, "run_times": {"this_property": ["r²SCAN single point with independent-particle optics (6 atoms, 560 k-points, 95 bands, k·p interpolation between the k-points): 3.1 min on 4 vCPUs (Intel Xeon)."]}}